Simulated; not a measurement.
{"material": "amorphous Hf₀.₈Si₀.₂O₁.₄₅N₀.₃₆ on 4H-SiC", "family": "amorphous insulators on GaN and silicon carbide", "design": {"channel": "4H-SiC", "host": "Hf", "guest": "Si", "share": 0.2, "nitrogen": 0.2}, "what": "one cell of amorphous Hf₀.₈Si₀.₂O₁.₄₅N₀.₃₆", "formula": "Hf28N12O52Si7", "method": "Quenched from the melt with the learned potential PET-MAD, which also gave the vibrations, and relaxed with its cell in r²SCAN (our DFT code). The gap with vibrations is from one snapshot, so its difference from the gap at rest is noisy. A gap is at Γ. It passes over one filled level for every 20 anions, and up to as many empty ones that are spread over fewer than ten atoms. The optical permittivity is from r²SCAN in VASP.", "check_against_measurements": {"summary": "Barriers for holes were compared with 18 photoemission values from three groups, mostly of simple oxides on GaN. A change of insulator within one group's values was 0.63 eV off, against 1.03 eV for predicting no change, but among the metal oxides alone it was hardly better than predicting no change. Barriers for electrons failed the same check (1.6 eV off, no better than no change), and oxynitrides, the interface's own dipole and the other properties are unchecked.", "properties": {"barrier for holes": {"bar": "missed, with an error in a change of 0.63 eV, where 0.5 was allowed and predicting no change gives 1.03", "least_change_taken_as_resolved": "0.65 eV"}}, "failed": {"barrier for electrons": "an error in a change of 1.63 eV, against a bar of 0.50 and 1.60 for predicting no change"}}, "known_limit": "Against 12 measured cases on GaN and SiC, ten of this method's conduction edges were within about 0.8 eV, as often high as low. MgO's was about 3 eV too low, and that of an oxide of Al and Ti 1.5 eV too high. So a change in the barrier for electrons between insulators was no better than predicting none.", "caveats": ["By our own rule, a cell is partly crystallised if its cations' strongest Bragg peak is over half a perfect crystal's. Glassy ones have 0.15 to 0.4 of it, and some lie between.", "The hybrid's gaps of these glasses can miss those of real films by about 2 eV either way. Silica's is 9.9 eV against a measured 8.9 (Afanas'ev and Stesmans, 2000), and MgO's barriers on GaN are 2.3 eV for holes and 0.1 for electrons, against a measured 1.2 and 2.8 (Supardan and colleagues, 2019)."], "quench_ps": 13.8, "partly_crystallised": false, "density_g_cm3": 7.591, "optical_permittivity_zz": 4.066, "gap_ev": {"r2scan": 3.802, "hse06": 4.733, "dielectric_dependent_pbe0": 5.45, "dielectric_dependent_pbe0_with_vibrations": 5.407}, "cations": {"Hf": {"anions_around": 5.893, "median_bond_angstrom": 2.097}, "Si": {"anions_around": 4.0, "median_bond_angstrom": 1.652}}, "largest_force_left_ev_angstrom": 0.048, "structure_from_learned_potential": {"lattice_angstrom": [[11.074, 0.0, 0.0], [0.0, 11.074, 0.0], [0.0, 0.0, 11.074]], "sites_fractional": [["O", 0.6447, 0.7926, 0.4442], ["Hf", 0.0682, 0.387, 0.5781], ["Hf", 0.3312, 0.2584, 0.6241], ["Hf", 0.9527, 0.0706, 0.3446], ["O", 0.7861, 0.6466, 0.3217], ["O", 0.9599, 0.7886, 0.2601], ["O", 0.2523, 0.2442, 0.0477], ["Hf", 0.7533, 0.9854, 0.0717], ["Hf", 0.3414, 0.8435, 0.7349], ["Si", 0.475, 0.5639, 0.6458], ["O", 0.958, 0.5199, 0.2136], ["N", 0.9399, 0.4495, 0.4544], ["Hf", 0.2743, 0.0093, 0.4544], ["Hf", 0.7736, 0.5045, 0.1996], ["O", 0.6402, 0.885, 0.2051], ["O", 0.3795, 0.5346, 0.305], ["O", 0.2189, 0.5278, 0.1089], ["O", 0.0727, 0.1242, 0.9504], ["Hf", 0.3979, 0.5383, 0.121], ["N", 0.4525, 0.8813, 0.8798], ["Hf", 0.4913, 0.995, 0.2095], ["Hf", 0.2858, 0.8476, 0.9992], ["O", 0.6934, 0.3494, 0.7971], ["O", 0.2378, 0.7316, 0.8464], ["N", 0.4493, 0.6234, 0.5054], ["O", 0.7343, 0.3112, 0.5569], ["O", 0.8665, 0.9357, 0.4542], ["Si", 0.6415, 0.356, 0.6642], ["O", 0.2929, 0.8461, 0.5568], ["Hf", 0.8422, 0.7309, 0.9395], ["N", 0.1438, 0.8974, 0.1121], ["O", 0.95, 0.7092, 0.5508], ["Hf", 0.6902, 0.4746, 0.9226], ["O", 0.532, 0.5364, 0.9754], ["O", 0.8258, 0.5618, 0.0183], ["N", 0.1566, 0.5494, 0.6287], ["O", 0.6382, 0.061, 0.5346], ["Hf", 0.1978, 0.0838, 0.1208], ["O", 0.022, 0.1462, 0.1785], ["O", 0.4888, 0.3701, 0.427], ["N", 0.7145, 0.3916, 0.3389], ["O", 0.1428, 0.2641, 0.6891], ["Hf", 0.9042, 0.878, 0.625], ["O", 0.2317, 0.9553, 0.8416], ["O", 0.3243, 0.1987, 0.8212], ["O", 0.8864, 0.2176, 0.4164], ["Hf", 0.1378, 0.0936, 0.7742], ["O", 0.9371, 0.4473, 0.6952], ["O", 0.405, 0.7146, 0.0539], ["Hf", 0.5409, 0.7221, 0.9125], ["O", 0.9885, 0.3382, 0.0304], ["N", 0.5343, 0.1649, 0.2808], ["Si", 0.9736, 0.1936, 0.04], ["N", 0.5971, 0.0794, 0.0536], ["O", 0.5895, 0.5664, 0.2063], ["O", 0.0142, 0.6933, 0.0423], ["O", 0.3965, 0.1674, 0.4737], ["N", 0.2359, 0.3574, 0.4679], ["O", 0.3728, 0.4544, 0.6655], ["Hf", 0.26, 0.5572, 0.7955], ["N", 0.4043, 0.9185, 0.3528], ["O", 0.0111, 0.0047, 0.6882], ["O", 0.5902, 0.0712, 0.7752], ["O", 0.5253, 0.2697, 0.6376], ["O", 0.2643, 0.1343, 0.2832], ["Hf", 0.4781, 0.0645, 0.9156], ["Hf", 0.274, 0.5427, 0.4641], ["Hf", 0.3537, 0.2867, 0.3249], ["Si", 0.0168, 0.8176, 0.1247], ["N", 0.4382, 0.6622, 0.7556], ["Hf", 0.5869, 0.209, 0.4531], ["Si", 0.826, 0.3523, 0.4369], ["O", 0.9049, 0.8779, 0.0422], ["Hf", 0.9742, 0.6179, 0.3775], ["O", 0.1502, 0.6257, 0.3759], ["Hf", 0.5778, 0.2543, 0.1204], ["O", 0.4319, 0.3573, 0.1689], ["Hf", 0.5615, 0.5249, 0.3765], ["O", 0.1035, 0.008, 0.4107], ["O", 0.3179, 0.4316, 0.9124], ["Hf", 0.0536, 0.5088, 0.0518], ["N", 0.362, 0.0063, 0.0704], ["O", 0.8423, 0.1364, 0.0195], ["O", 0.8257, 0.0008, 0.2382], ["O", 0.267, 0.0787, 0.63], ["O", 0.6916, 0.829, 0.9726], ["O", 0.7426, 0.9092, 0.6876], ["Si", 0.3359, 0.2901, 0.9397], ["O", 0.7011, 0.6398, 0.8429], ["O", 0.4796, 0.2598, 0.9626], ["O", 0.086, 0.5465, 0.8678], ["Hf", 0.4728, 0.8115, 0.4792], ["Hf", 0.9984, 0.6061, 0.7089], ["Hf", 0.77, 0.8349, 0.3271], ["O", 0.5051, 0.8993, 0.6369], ["O", 0.707, 0.3729, 0.078], ["O", 0.6074, 0.4975, 0.631], ["O", 0.926, 0.7609, 0.7844], ["Si", 0.6232, 0.9885, 0.6612]]}, "structure_after_r2scan": {"lattice_angstrom": [[11.203, -0.277, 0.19], [-0.277, 10.858, 0.26], [0.19, 0.26, 11.155]], "sites_fractional": [["O", 0.6275, 0.7593, 0.4363], ["Hf", 0.0747, 0.3778, 0.5831], ["Hf", 0.3366, 0.2576, 0.626], ["Hf", 0.9566, 0.0643, 0.3479], ["O", 0.7809, 0.6247, 0.3507], ["O", 0.9387, 0.7828, 0.2484], ["O", 0.247, 0.2301, 0.0386], ["Hf", 0.7514, 0.9863, 0.0783], ["Hf", 0.332, 0.8726, 0.7351], ["Si", 0.4703, 0.5624, 0.6405], ["O", 0.9507, 0.5287, 0.213], ["N", 0.9584, 0.4426, 0.4527], ["Hf", 0.2739, 0.012, 0.4568], ["Hf", 0.7728, 0.4885, 0.203], ["O", 0.6392, 0.8803, 0.2135], ["O", 0.3389, 0.5064, 0.2903], ["O", 0.2057, 0.5463, 0.0929], ["O", 0.0535, 0.1319, 0.9369], ["Hf", 0.3783, 0.5309, 0.1111], ["N", 0.4465, 0.8882, 0.8756], ["Hf", 0.492, 0.9877, 0.2116], ["Hf", 0.2828, 0.8456, 0.0038], ["O", 0.6787, 0.369, 0.7909], ["O", 0.2444, 0.7334, 0.844], ["N", 0.4374, 0.6173, 0.4974], ["O", 0.746, 0.3224, 0.5606], ["O", 0.8626, 0.9202, 0.4527], ["Si", 0.6431, 0.3633, 0.6551], ["O", 0.2908, 0.8342, 0.562], ["Hf", 0.8376, 0.7395, 0.9365], ["N", 0.1412, 0.8967, 0.1176], ["O", 0.9497, 0.7027, 0.5515], ["Hf", 0.6815, 0.482, 0.9231], ["O", 0.5302, 0.5423, 0.9825], ["O", 0.8216, 0.5652, 0.0149], ["N", 0.1621, 0.5471, 0.6298], ["O", 0.653, 0.0752, 0.5267], ["Hf", 0.2084, 0.0796, 0.1419], ["O", 0.0288, 0.1394, 0.1773], ["O", 0.5091, 0.3868, 0.4105], ["N", 0.7415, 0.3499, 0.3345], ["O", 0.1475, 0.251, 0.6891], ["Hf", 0.9, 0.869, 0.6265], ["O", 0.2222, 0.956, 0.8588], ["O", 0.3277, 0.2015, 0.8167], ["O", 0.9132, 0.2038, 0.443], ["Hf", 0.1272, 0.0856, 0.7815], ["O", 0.9423, 0.4347, 0.6963], ["O", 0.4059, 0.7151, 0.0526], ["Hf", 0.5375, 0.7291, 0.9046], ["O", 0.9927, 0.3419, 0.041], ["N", 0.5343, 0.1604, 0.279], ["Si", 0.9769, 0.1937, 0.0437], ["N", 0.5995, 0.0795, 0.0522], ["O", 0.6033, 0.5586, 0.2266], ["O", 0.007, 0.7063, 0.0299], ["O", 0.3956, 0.1734, 0.4758], ["N", 0.2429, 0.36, 0.4804], ["O", 0.3769, 0.444, 0.6813], ["Hf", 0.2617, 0.5592, 0.7941], ["N", 0.4, 0.9185, 0.3613], ["O", 0.0092, 0.9953, 0.6867], ["O", 0.6043, 0.0783, 0.7707], ["O", 0.5298, 0.2731, 0.6257], ["O", 0.2694, 0.1435, 0.2934], ["Hf", 0.4909, 0.0684, 0.9137], ["Hf", 0.2659, 0.5531, 0.4508], ["Hf", 0.3602, 0.3091, 0.3334], ["Si", 0.0076, 0.8245, 0.1167], ["N", 0.4443, 0.6642, 0.7465], ["Hf", 0.5971, 0.2235, 0.4363], ["Si", 0.8464, 0.3366, 0.4413], ["O", 0.9025, 0.8901, 0.0352], ["Hf", 0.9745, 0.6174, 0.3785], ["O", 0.1463, 0.647, 0.3709], ["Hf", 0.5692, 0.2528, 0.118], ["O", 0.4251, 0.3533, 0.1582], ["Hf", 0.599, 0.5612, 0.4005], ["O", 0.1049, 0.9992, 0.4076], ["O", 0.3188, 0.4346, 0.9215], ["Hf", 0.0427, 0.5196, 0.0473], ["N", 0.3654, 0.0014, 0.0782], ["O", 0.8402, 0.1458, 0.0351], ["O", 0.8262, 0.9987, 0.2436], ["O", 0.2722, 0.0556, 0.6419], ["O", 0.6883, 0.8345, 0.9726], ["O", 0.7373, 0.9069, 0.6796], ["Si", 0.3369, 0.2874, 0.9343], ["O", 0.699, 0.6501, 0.8408], ["O", 0.478, 0.2604, 0.9584], ["O", 0.0847, 0.5468, 0.8649], ["Hf", 0.4624, 0.8122, 0.4915], ["Hf", 0.0026, 0.5987, 0.7072], ["Hf", 0.7684, 0.8271, 0.3299], ["O", 0.5039, 0.9164, 0.6318], ["O", 0.7026, 0.3734, 0.0771], ["O", 0.6064, 0.507, 0.6089], ["O", 0.9255, 0.754, 0.7798], ["Si", 0.6296, 0.9992, 0.6546]]}, "run_times": ["r²SCAN and HSE06 on the channel's crystal in our DFT code (8 atoms): 8 s on 16 vCPUs (Intel Xeon).", "melt, quench and vibrations of the glass with PET-MAD, 6 runs (99 atoms): 924 to 2,653 s each on 4 vCPUs (AMD EPYC, Intel Xeon).", "r²SCAN relaxation of the glass in our DFT code, 6 runs (99 atoms): 152 to 981 s each on 16 vCPUs (AMD EPYC, Intel Xeon).", "levels of the glass in our DFT code, once with HSE06 and twice with dielectric-dependent PBE0, 6 runs (99 atoms): 371 to 793 s each on 16 vCPUs (AMD EPYC, Intel Xeon).", "melt and quench of the insulator on the channel with PET-MAD, 10 runs (278 atoms): 1,328 to 3,536 s each on 16 vCPUs (AMD EPYC).", "r²SCAN relaxation of the stack in our DFT code, 10 runs (374 atoms): 224 to 483 s each on 16 vCPUs (AMD EPYC, Intel Xeon)."]}